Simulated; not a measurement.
{"formula": "EuCu2Sn2", "space_group": "C2/m", "property": "orbital make-up of the electronic states", "method": {"name": "r²SCAN, with Löwdin's projections of the states", "program": "our DFT code", "known_error": "In our tests on 61 crystals, our DFT code and VASP agreed within 0.05 eV on a centre and 1 point on a share nine times in ten, but another choice of orbitals often changes a share by 10 to 60% of itself, and typically moves a centre by 0.1 eV, or by 0.3 for an early metal's d and 0.7 for a metal's p."}, "notes": ["Our DFT code projects the states on free atoms' orbitals, made orthogonal by Löwdin's method, and our own script averages over energy, so counts and shares are approximate.", "A shell's centre is the mean energy of the middle 80% of its filled states, over all its element's atoms, and its marks are the means around their 10% and 90% points. Its count includes its share of the bonds, so a formally empty shell has one too.", "Energies are from the Fermi level, and states are counted down to −12 eV, or −17 for Eu 5d, Sn 5s and Sn 5p. A shell may have gaps between its marks, so its centre is a mean and needn't be a level. Weight in a distant band can pull a mark far out, and the centre too.", "Densities of states are of both spins, and are converged to about 5%, except beside narrow peaks and in dips. Those at the Fermi level are averaged over about 0.1 eV, so beside a steep edge they take in its tail.", "The rest of the states lies in shells that aren't named, such as most elements' outer s, or in no orbital, as between the atoms. Most metals' empty p shells aren't projected on, so their neighbours' counts and shares take in part of that weight.", "The d shell of Eu is wide enough to take in part of the neighbours' states, so its weight in the filled states and at the Fermi level can be too high.", "These states are calculated without spin–orbit coupling, which would split Eu 4f and Sn 5p.", "The remaining notes are on the crystal's structure and ground state.", "r²SCAN puts Eu's filled 4f levels too high, which narrows the gap of a compound of divalent Eu or closes it, and its volume can be 5% too small.", "r²SCAN can choose the wrong magnetic order in a metal."], "caution": "The crystal's structure or ground state is in some doubt; see the notes after the results.", "values": {"filled_shells": {"Eu 5d": {"electrons_per_atom": 1.7, "centre_eV": -2.93, "lower_mark_eV": -8.1, "upper_mark_eV": -0.3}, "Eu 4f": {"electrons_per_atom": 6.8, "centre_eV": -0.32, "lower_mark_eV": -0.5, "upper_mark_eV": -0.2}, "Cu 3d": {"electrons_per_atom": 9.7, "centre_eV": -3.21, "lower_mark_eV": -4.0, "upper_mark_eV": -2.3}, "Sn 5s": {"electrons_per_atom": 1.4, "centre_eV": -7.45, "lower_mark_eV": -9.5, "upper_mark_eV": -2.4}, "Sn 5p": {"electrons_per_atom": 3.0, "centre_eV": -2.72, "lower_mark_eV": -5.8, "upper_mark_eV": -0.5}}, "states_at_the_fermi_level_per_eV_per_atom": 0.6, "mean_states_per_eV_per_atom_in_ranges_from_the_fermi_level": {"−1.5 to 0 eV": 1.4, "−0.3 to 0 eV": 2.16, "0 to 0.3 eV": 0.39, "0 to 1.5 eV": 0.25}, "shares_at_the_fermi_level_percent": {"Eu 4f": 38, "Sn 5p": 31, "Eu 5d": 15, "Cu 3d": 7, "Sn 5s": 3, "the rest": 6}, "states_at_the_fermi_level_per_eV_per_atom_of_its_element": {"Eu 5d": 0.45, "Eu 4f": 1.13, "Cu 3d": 0.11, "Sn 5s": 0.044, "Sn 5p": 0.45}}, "structure": {"cell": {"a": 11.139, "b": 4.3, "c": 4.76, "beta": 109.25}, "sites": [["Eu", "2a", 0, 0, 0], ["Cu", "4i", 0.2567, 0, 0.8559], ["Sn", "4i", 0.3587, 0, 0.4302]], "relaxed_in": "r²SCAN", "starting_structure": "a calculated one from the Materials Project"}, "ground_state": {"method": "r²SCAN", "program": "our DFT code", "energy_above_hull_meV_per_atom": 0, "magnetic_order": "antiferromagnetic"}, "notes_on_the_results": {"notes": ["Within 1.5 eV of the Fermi level the density of states, per eV and atom and averaged over about 0.1 eV, is highest (5.39) at −0.30 eV. It stays above half of that from −0.42 to −0.18 eV. Within 1.5 eV of the Fermi level it is lowest (0.15) at +1.30 eV.", "The remaining notes are on the crystal's structure and ground state.", "Learned potentials relaxed some other structures of this formula and put them higher, and DFT didn't calculate them, so one may still be lower.", "Spin–orbit coupling takes the ground state's density of states at the Fermi level from 0.60 to 0.81 per eV per atom. So large a change may come from a sharp peak, and is then unreliable."]}, "run_times": {"this_property": ["Our DFT code, r²SCAN single point with density of states (10 atoms, 324 k-points, 2,312-point k-mesh for the density of states, spin-polarised): 65 s on 16 vCPUs (AMD EPYC)."]}}